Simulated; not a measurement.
{"formula": "LiWBr6", "space_group": "C2/m", "property": "electric field gradients and quadrupole couplings", "method": {"name": "r²SCAN+U+rVV10 (U = 3 eV on W)", "program": "dft", "known_error": "In our tests on 74 crystals, none a known magnet or with a U, 83 quadrupole couplings lay typically 10% from the measured ones, but small ones can be far off, and in four salts with nearly degenerate d orbitals Fe's Mössbauer splittings were mostly 1.6 to 3 times too large."}, "notes": ["The gradients are for atoms at rest. Vzz is the tensor's principal value of largest size. A coupling is the size of eQVzz/h, for the isotope's tabulated quadrupole moment Q (Stone, IAEA, INDC(NDS)-0833, 2021). A site's number counts its element's sites in the structure's order.", "Spin–orbit coupling is left out, which can move the gradients at and beside W. In our tests it moved some heavy elements' by next to nothing, and Bi's in Bi₂Se₃ by over half.", "We haven't compared a gradient at W with measurement, so the known error doesn't cover it.", "The gradients are those of the magnetic state, whose order, uneven filling of the orbitals or slight distortion can give a site a gradient or an asymmetry that the structure's symmetry forbids. Where it makes a site's atoms differ, the largest is given. An NQR line leaves out the hyperfine field of that order, which would split it.", "The remaining notes are on the crystal's structure and ground state.", "The magnetic orders were compared without spin–orbit coupling, which is strong on W, and can change which is lowest.", "r²SCAN+U+rVV10 can choose the wrong magnetic order, or give one to a crystal that really has none."], "caution": "The crystal's structure or ground state is in some doubt; see the notes after the results.", "values": {"sites": {"Li": {"Vzz_1e21_V_per_m2": 0.175, "asymmetry": 0.04, "isotope": "7Li", "quadrupole_coupling_size_MHz": 0.169, "highest_NQR_line_MHz": 0.085}, "W": {"Vzz_1e21_V_per_m2": 20.9, "asymmetry": 0.05}, "Br1": {"Vzz_1e21_V_per_m2": 25.9, "asymmetry": 0.05, "Vzz_axis": "towards a neighbouring W", "isotope": "79Br", "quadrupole_coupling_size_MHz": 194, "highest_NQR_line_MHz": 96.8}, "Br2": {"Vzz_1e21_V_per_m2": 28.4, "asymmetry": 0.08, "Vzz_axis": "towards a neighbouring W", "isotope": "79Br", "quadrupole_coupling_size_MHz": 212, "highest_NQR_line_MHz": 106}}}, "structure": {"cell": {"a": 6.624, "b": 11.197, "c": 6.55, "beta": 111.72}, "sites": [["Li", "2a", 0, 0, 0], ["W", "2d", 0, 0.5, 0.5], ["Br", "4i", 0.2728, 0, 0.7225], ["Br", "8j", 0.2397, 0.3412, 0.7463]], "relaxed_in": "r²SCAN+U+rVV10 (U = 3 eV on W)", "starting_structure": "a calculated one from the Alexandria database"}, "ground_state": {"method": "r²SCAN+U+rVV10", "program": "dft", "energy_above_hull_meV_per_atom": 23, "magnetic_order": "antiferromagnetic"}, "notes_on_the_results": {"notes": ["By Löwdin's projections, Br1's p orbital along the axis of Vzz holds 1.62 electrons, and the two across it 1.81 each on average; Br2's p orbital along the axis of Vzz holds 1.62 electrons, and the two across it 1.87 each on average. These counts move charge from anions to cations, so they compare only between sites with like neighbours, and to about 0.03 electron. In our tests such counts followed large changes of a gradient, but not always those of about 10%.", "The remaining notes are on the crystal's structure and ground state.", "The electrons with a U may settle in several states, and this is the lowest that a search found in this cell.", "The gap in r²SCAN+U+rVV10 may be too narrow, but a U on Mo or W can also open a gap in a crystal that is really a metal."]}, "run_times": {"this_property": ["r²SCAN+U+rVV10 single point with electric field gradients (16 atoms, 96 k-points, spin-polarised): 58 s on 16 vCPUs (Intel Xeon).", "r²SCAN+U+rVV10 single point (16 atoms, 96 k-points, spin-polarised): 49 s on 16 vCPUs (Intel Xeon).", "Together these used 29 vCPU-minutes."]}}